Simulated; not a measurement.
{"formula": "HfWGa", "space_group": "Pmmn", "property": "Bader charges", "method": {"name": "r²SCAN, with Bader's analysis of the density", "program": "our DFT code", "known_error": "In our tests on over 100 crystals, our DFT code's and VASP's mean charges of an element differed by 0.01 e in the median, and by about 0.3 e at most, in perchlorates, where our DFT code's match a calculation with all the electrons."}, "notes": ["A Bader charge is not an oxidation state: in a salt it's usually smaller, and in an alloy it also counts how the atoms share the space.", "Our own script averages the atoms' charges, and gives any maximum of the density on a bond between two like atoms of a non-metal or metalloid to those atoms.", "Electrons between the atoms, as in an electride, count as an atom's unless the density has a maximum there.", "The values leave out spin–orbit coupling."], "values": {"mean_charges_e": {"Hf": 1.34, "W": -0.17, "Ga": -1.16}, "mean_basin_volumes_Å3": {"Hf": 15.8, "W": 17.9, "Ga": 18.6}}, "structure": {"origin_choice": 2, "cell": {"a": 3.509, "b": 4.044, "c": 7.369}, "sites": [["Hf", "2a", 0.25, 0.25, 0.1415], ["W", "2b", 0.25, 0.75, 0.5098], ["Ga", "2a", 0.25, 0.25, 0.7618]], "relaxed_in": "r²SCAN", "starting_structure": "a calculated one from the Alexandria database"}, "ground_state": {"method": "r²SCAN", "program": "our DFT code", "energy_above_hull_meV_per_atom": 80, "magnetic_order": "none"}, "run_times": {"this_property": ["Our DFT code, r²SCAN single point with Bader charges (6 atoms, 810 k-points): 34 s on 4 vCPUs (AMD EPYC)."]}}